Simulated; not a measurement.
{"title": "GeH₃CH₃(g) → GeH₂CH₃* + H*, at the two atoms of one dimer (bare Si and bare Si) on otherwise Cl-covered Si(001)-2×1", "sort": "dissociative adsorption", "process": "epitaxy on Si from the vapour, or its doping, pretreatment or contamination", "equation": "GeH₃CH₃(g) → GeH₂CH₃* + H*", "surface": "Cl-covered Si(001)-2×1: rows of dimers, eight to a cell. Each dangling bond bears Cl, except at the reacting site. The site is the two atoms of one dimer (Si and Si), which are bare. What it costs to uncover a site isn't counted. In the equation, * marks a group on the surface.", "molecules": ["methylgermane"], "series": [{"series": "dissociative adsorption, as the reaction changes (crystal: Si; face: (001)-2×1; cover of the other sites: Cl; at the two atoms of one dimer (bare Si and bare Si))", "what_changes": "the reaction", "here": "GeH₃CH₃(g) → GeH₂CH₃* + H*"}, {"series": "dissociative adsorption, as the cover of the other sites changes (reaction: GeH₃CH₃(g) → GeH₂CH₃* + H*; crystal: Si; face: (001)-2×1; at the two atoms of one dimer (bare Si and bare Si))", "what_changes": "the cover of the other sites", "here": "Cl"}], "method": {"slab": "The slab has 7 atomic layers, and was built at the bulk's r²SCAN+rVV10 lattice constants. Its lowest two layers are held, as is the underside's ending of H. The top's reconstruction and cover were chosen, and weren't tested against others. For this record DFT relaxed all but the 64 held atoms of the slab's 158 (Si₁₁₂H₃₂Cl₁₄), in a periodic cell of 15.37 by 15.37 Å at 90° (2.36 nm²) that is 27.5 Å high.", "dft": "Plane-wave PAW DFT in our DFT code, with a cutoff of 510 eV (around which the plane waves fade out), the single k-point (0.25, 0.25), Gaussian smearing of 0.02 eV and a dipole correction. Each gas is one molecule in a box, at the same cutoff. Structures were converged on r²SCAN+rVV10's own forces, to 0.03 eV/Å unless a doubt says otherwise, by our optimiser, in which a learned potential only chooses the next point. Each energy is then a single point with a search for lower electronic states, magnetic ones included. The values in HSE06-D3(BJ), rev-vdW-DF2 and RPBE are such single points on r²SCAN+rVV10's structures, and not those methods' own minima or saddles. RPBE has no dispersion term, so can put a state that dispersion binds, as it does a large adsorbed molecule, far too high.", "search": "Paths were searched with the potential PET-MAD (PET-MAD-S 1.6, learned from r²SCAN without spin), with D3(BJ) added. From 2 choices of reacting atoms it relaxed 112 poses with the bonds half made, tried to climb from 19 of them to saddles, and drove the bonds from 10 other starts, and found 8 paths, repeats included. 6 of the lowest paths were then tried in DFT. The record gives one that runs downhill from the gas if there is one, and otherwise the lowest, preferring those without side reactions. Each saddle has a negative curvature in DFT, and was followed down on both sides. A lower path, or another reaction altogether, may exist. Any barrier between the gas and the path's start wasn't searched for in DFT.", "clusters": "A value “on a cluster” is the slab's in HSE06-D3(BJ), plus the named method's less HSE06-D3(BJ)'s on CH18GeSi9, which is cut from each structure around the reacting atoms, with H on its 12 cut bonds. A gas is its own cluster. Those runs are our DFT code's, all-electron and scalar-relativistic, with the functionals in x2c-TZVPPall with added diffuse functions, and with no counterpoise correction. CCSD(T) is on restricted Hartree–Fock orbitals, with a frozen core and frozen natural orbitals, in x2c-TZVPPall, and MP2 adds the step to x2c-QZVPPall with diffuse functions, without extrapolating. Whatever the cluster leaves out, such as most of a molecule's binding by dispersion, stays the hybrid's. As a test of the cut, the change from r²SCAN+rVV10 to HSE06-D3(BJ) in the barrier differs by 0.00 eV between cluster and slab, or 1% of that value.", "zero_point_terms": "They are harmonic, from the vibrations of 14 atoms at and around the reacting bonds, with all the others held. Each is for r²SCAN+rVV10's own states, and needn't suit a method whose value is between others.", "warnings": "The optimiser's points go through the program's interface for dynamics, which can warn of a trajectory's energy whenever the search jumps to an unrelated structure. A real change of electronic state at a given structure shows against its single point, and is then listed as a doubt."}, "known_errors": ["This sort of step missed our check against measurements. Against 3 measured activation energies of hydrides' and HCl's sticking on Si(001) and Ge(001), with zero-point terms added and the lowest of our mechanisms for each, r²SCAN+rVV10 was off by 0.33 eV on average (98% of their mean size), and too low in each. On the same structures the error was 0.26 eV (77%) in HSE06-D3(BJ), 0.21 eV (62%) in rev-vdW-DF2, 0.19 eV (57%) in RPBE. An apparent activation energy of sticking is only a rough measure of the saddle's energy from the gas.", "In 94 random steps of this kind, a second search with two to four times the tries found a path more than 0.1 eV lower, or one with no barrier, in 6, where barriers averaged 1.0 eV. Six slower ones hadn't ended, and neither search can find a mechanism that wasn't among its routes.", "On our structures, mostly of non-metals, VASP's single points repeated 133 of r²SCAN+rVV10's barriers to 0.008 eV on average (1% of their mean size), and 159 reaction energies to 0.012 eV (1%). A finer k-mesh moved such values by under 0.01 eV on average (under 1%), and by 0.17 eV at most.", "Energies are electronic ones, extrapolated to no smearing, with no zero-point, thermal or entropy terms and no spin–orbit coupling. They hold for this slab and coverage, and the slab's size wasn't varied for this case."], "reacting_bonds": {"site_and_mechanism": "GeH₂CH₃ goes to a surface Si atom and H to the other", "bonds_to_form": ["Ge159–Si11", "H164–Si12"], "bonds_to_break": ["Ge159–H164"]}, "outcome": "One saddle was found on the path.", "values": [{"quantity": "barrier", "definition": "The energy of the saddle less that of the path's start.", "eV": {"r²SCAN+rVV10": 0.29, "CCSD(T) on a cluster": 0.38, "HSE06-D3(BJ)": 0.28, "rev-vdW-DF2": 0.29, "RPBE": 0.27, "ωB97M-V on a cluster": 0.38}, "agreement": "The slab's 3 methods with dispersion span 0.01 eV, or 3% of r²SCAN+rVV10's value.", "zero_point_term_to_add_eV": {"r²SCAN+rVV10": -0.04}}, {"quantity": "saddle's energy from the gas", "definition": "The energy of the saddle less that of the reactants apart. It's negative where the saddle lies below the gas's level.", "eV": {"r²SCAN+rVV10": -0.54, "CCSD(T) on a cluster": -0.42, "HSE06-D3(BJ)": -0.69, "rev-vdW-DF2": -0.5, "RPBE": 0.09, "ωB97M-V on a cluster": -0.51}, "agreement": "The slab's 3 methods with dispersion agree on the sign, and span 0.19 eV, or 35% of r²SCAN+rVV10's value. RPBE, without dispersion, has the opposite sign to r²SCAN+rVV10.", "zero_point_term_to_add_eV": {"r²SCAN+rVV10": 0.0}}, {"quantity": "reverse barrier", "definition": "The energy of the saddle less that of the path's end.", "eV": {"r²SCAN+rVV10": 2.12, "CCSD(T) on a cluster": 2.27, "HSE06-D3(BJ)": 2.07, "rev-vdW-DF2": 1.93, "RPBE": 1.88, "ωB97M-V on a cluster": 2.21}, "agreement": "The slab's 3 methods with dispersion span 0.19 eV, or 9% of r²SCAN+rVV10's value.", "zero_point_term_to_add_eV": {"r²SCAN+rVV10": -0.06}}, {"quantity": "adsorption energy", "definition": "The energy of the path's start less that of the reactants apart. It's negative where the gas binds, before it reacts. Only places near the reacting sites were searched.", "eV": {"r²SCAN+rVV10": -0.83, "CCSD(T) on a cluster": -0.8, "HSE06-D3(BJ)": -0.96, "rev-vdW-DF2": -0.79, "RPBE": -0.19, "ωB97M-V on a cluster": -0.89}, "agreement": "The slab's 3 methods with dispersion agree on the sign, and span 0.17 eV, or 20% of r²SCAN+rVV10's value. RPBE, without dispersion, has the same sign as r²SCAN+rVV10.", "zero_point_term_to_add_eV": {"r²SCAN+rVV10": 0.04}}, {"quantity": "reaction energy", "definition": "The energy of the path's end less that of the reactants apart. It's negative where the step releases energy. The product is the minimum in which this path ends, and may not be the lowest.", "eV": {"r²SCAN+rVV10": -2.66, "CCSD(T) on a cluster": -2.69, "HSE06-D3(BJ)": -2.76, "rev-vdW-DF2": -2.43, "RPBE": -1.79, "ωB97M-V on a cluster": -2.73}, "agreement": "The slab's 3 methods with dispersion agree on the sign, and span 0.33 eV, or 12% of r²SCAN+rVV10's value. RPBE, without dispersion, has the same sign as r²SCAN+rVV10.", "zero_point_term_to_add_eV": {"r²SCAN+rVV10": 0.06}}], "rate_constants": {"about": "log₁₀ of rates in s⁻¹ over one saddle at one site, by harmonic transition-state theory. Each takes its method's energies, and r²SCAN+rVV10's quantum vibrations of the atoms that the zero-point terms cover, with those under 50 cm⁻¹ raised to that. The spread is that of the methods with dispersion. It isn't the whole error, since tunnelling, other paths, anharmonic motion and the other atoms' entropy are left out. None is given where a barrier is too low for the theory, or from a molecule that the method binds by under 3kT. They haven't been checked against measurements, and aren't rates of growth or etching.", "tables": [{"of": "From the gas over the saddle. It's for a free site and an ideal gas at 1 Torr, and holds while adsorbed molecules mostly desorb again. None is given where they would mostly fill the site.", "rates": [{"celsius": 400, "log10_per_second": {"r²SCAN+rVV10": null, "CCSD(T) on a cluster": 4.3, "HSE06-D3(BJ)": null, "rev-vdW-DF2": null, "RPBE": 0.5, "ωB97M-V on a cluster": null}}, {"celsius": 600, "log10_per_second": {"r²SCAN+rVV10": 4.4, "CCSD(T) on a cluster": 3.8, "HSE06-D3(BJ)": null, "rev-vdW-DF2": 4.2, "RPBE": 0.8, "ωB97M-V on a cluster": 4.3}}, {"celsius": 800, "log10_per_second": {"r²SCAN+rVV10": 4.0, "CCSD(T) on a cluster": 3.5, "HSE06-D3(BJ)": null, "rev-vdW-DF2": 3.8, "RPBE": 1.1, "ωB97M-V on a cluster": 3.9}}, {"celsius": 1000, "log10_per_second": {"r²SCAN+rVV10": 3.7, "CCSD(T) on a cluster": 3.3, "HSE06-D3(BJ)": 4.3, "rev-vdW-DF2": 3.6, "RPBE": 1.3, "ωB97M-V on a cluster": 3.6}, "spread_in_decades": 1.0}]}, {"of": "From the path's start over the saddle. The molecule can desorb instead, so this doesn't rank gases by how readily they react.", "rates": [{"celsius": 400, "log10_per_second": {"r²SCAN+rVV10": 10.7, "CCSD(T) on a cluster": 10.0, "HSE06-D3(BJ)": 10.8, "rev-vdW-DF2": 10.7, "RPBE": null, "ωB97M-V on a cluster": 10.0}, "spread_in_decades": 0.8}, {"celsius": 600, "log10_per_second": {"r²SCAN+rVV10": 11.2, "CCSD(T) on a cluster": 10.7, "HSE06-D3(BJ)": 11.2, "rev-vdW-DF2": 11.2, "RPBE": null, "ωB97M-V on a cluster": 10.6}, "spread_in_decades": 0.6}, {"celsius": 800, "log10_per_second": {"r²SCAN+rVV10": 11.5, "CCSD(T) on a cluster": 11.1, "HSE06-D3(BJ)": 11.5, "rev-vdW-DF2": 11.5, "RPBE": null, "ωB97M-V on a cluster": 11.0}, "spread_in_decades": 0.5}, {"celsius": 1000, "log10_per_second": {"r²SCAN+rVV10": 11.7, "CCSD(T) on a cluster": 11.3, "HSE06-D3(BJ)": 11.7, "rev-vdW-DF2": 11.7, "RPBE": null, "ωB97M-V on a cluster": 11.3}, "spread_in_decades": 0.4}]}, {"of": "Backwards from the path's end over the saddle.", "rates": [{"celsius": 400, "log10_per_second": {"r²SCAN+rVV10": -2.4, "CCSD(T) on a cluster": -3.6, "HSE06-D3(BJ)": -2.1, "rev-vdW-DF2": -1.0, "RPBE": -0.6, "ωB97M-V on a cluster": -3.1}, "spread_in_decades": 2.6}, {"celsius": 600, "log10_per_second": {"r²SCAN+rVV10": 1.2, "CCSD(T) on a cluster": 0.3, "HSE06-D3(BJ)": 1.4, "rev-vdW-DF2": 2.2, "RPBE": 2.5, "ωB97M-V on a cluster": 0.6}, "spread_in_decades": 1.9}, {"celsius": 800, "log10_per_second": {"r²SCAN+rVV10": 3.4, "CCSD(T) on a cluster": 2.7, "HSE06-D3(BJ)": 3.6, "rev-vdW-DF2": 4.3, "RPBE": 4.5, "ωB97M-V on a cluster": 3.0}, "spread_in_decades": 1.6}, {"celsius": 1000, "log10_per_second": {"r²SCAN+rVV10": 5.0, "CCSD(T) on a cluster": 4.3, "HSE06-D3(BJ)": 5.1, "rev-vdW-DF2": 5.7, "RPBE": 5.9, "ωB97M-V on a cluster": 4.6}, "spread_in_decades": 1.4}]}]}, "notes": ["HSE06-D3(BJ)'s values, and those on a cluster that build on them, are less sure, since the program warned of the surface before the step (dispersion reference change)."], "states": {"about": "All of these are r²SCAN+rVV10's, unless a key names another method. An atom's number is its place in the cell, and a bonded neighbour is any atom within about 1.3 times the sum of the covalent radii, which at a saddle can be a mere contact. Energies count from the surface before the step, with any arriving gas far away. An imaginary wavenumber is from DFT's curvature along a direction that the optimiser's model gave, so its size is a lower limit. Stiff vibrations are the harmonic ones above 1300 cm⁻¹, of the atoms around the reacting bonds alone. Bader's charges are left out where their basins were doubtful, and on a slab with covalent bonds between like atoms, where their signs can mislead. Löwdin's are on another scale, and are too positive by the electrons that their orbitals miss, as their mean shows. A slab's gap and edges are those of the whole thin slab at its k-points, surface states and underside included, so they aren't the material's own. Those points omit Γ, so they can overstate even the slab's gap, and serve only to compare states. Where a molecule has no bound empty level, its LUMO is a state of its box. The dipole is the whole cell's, and is positive where its positive end is on top.", "in_order": [{"state": "the surface before the step", "is": "a minimum", "bonded_neighbours_Å": {"Si11": "Si12 2.30, Si27 2.38, Si23 2.38", "Si12": "Si11 2.30, Si28 2.33, Si24 2.33"}, "loewdin_charges_e": {"Si11": -0.08, "Si12": 0.24, "mean of all atoms": 0.04}, "gap_eV": {"r²SCAN+rVV10": 1.18, "HSE06-D3(BJ)": 1.57}, "band_edges_from_the_vacuum_eV": {"r²SCAN+rVV10": {"highest_filled": -6.08, "lowest_empty": -4.9}, "HSE06-D3(BJ)": {"highest_filled": -6.34, "lowest_empty": -4.77}}, "dipole_e_Å": -1.12}, {"state": "the arriving gas", "is": "a molecule of GeCH₆", "lengths_Å": {"Ge159–H164": 1.53}, "stiff_vibrations_per_cm": [1464, 1466, 2139, 2143, 2143, 3051, 3137, 3138], "bonded_neighbours_Å": {"Ge159": "H165 1.53, H166 1.53, H164 1.53, C160 1.94", "H164": "Ge159 1.53"}, "loewdin_charges_e": {"Ge159": 0.56, "H164": -0.06, "mean of all atoms": 0.04}, "homo_lumo_gap_eV": {"r²SCAN+rVV10": 7.77, "HSE06-D3(BJ)": 7.98}}, {"state": "the path's start", "is": "a minimum", "energy_eV": -0.83, "lengths_Å": {"Ge159–Si11": 3.62, "H164–Si12": 1.71, "Ge159–H164": 1.66}, "stiff_vibrations_per_cm": [1447, 1453, 1640, 2184, 2209, 3042, 3131, 3157], "bonded_neighbours_Å": {"Si11": "Si27 2.39, Si23 2.39, Si12 2.39", "Si12": "H164 1.71, Si28 2.36, Si24 2.36, Si11 2.39", "Ge159": "H165 1.52, H166 1.52, H164 1.66, C160 1.93", "H164": "Ge159 1.66, Si12 1.71"}, "loewdin_charges_e": {"Si11": -0.18, "Si12": 0.24, "Ge159": 0.71, "H164": -0.07, "mean of all atoms": 0.04}, "gap_eV": {"r²SCAN+rVV10": 1.42, "HSE06-D3(BJ)": 1.83}, "dipole_e_Å": -0.51}, {"state": "the saddle", "is": "a saddle", "energy_eV": -0.54, "lengths_Å": {"Ge159–Si11": 3.06, "H164–Si12": 1.55, "Ge159–H164": 1.93}, "angles_deg": {"H164–Ge159–Si11": 74, "Ge159–H164–Si12": 118}, "imaginary_wavenumber_per_cm": 176, "stiff_vibrations_per_cm": [1443, 1452, 1873, 2150, 2193, 3030, 3122, 3150], "bonded_neighbours_Å": {"Si11": "Si27 2.38, Si23 2.38, Si12 2.39", "Si12": "H164 1.55, Si28 2.35, Si24 2.35, Si11 2.39", "Ge159": "H166 1.52, H165 1.52, H164 1.93, C160 1.94", "H164": "Si12 1.55, Ge159 1.93"}, "loewdin_charges_e": {"Si11": -0.18, "Si12": 0.2, "Ge159": 0.7, "H164": -0.06, "mean of all atoms": 0.04}, "gap_eV": {"r²SCAN+rVV10": 1.42, "HSE06-D3(BJ)": 1.81}, "dipole_e_Å": -0.58}, {"state": "the path's end", "is": "a minimum", "energy_eV": -2.66, "lengths_Å": {"Ge159–Si11": 2.4, "H164–Si12": 1.49, "Ge159–H164": 3.98}, "stiff_vibrations_per_cm": [1455, 1459, 2143, 2154, 2182, 3038, 3131, 3133], "bonded_neighbours_Å": {"Si11": "Si23 2.36, Si27 2.36, Si12 2.42, Ge159 2.40", "Si12": "H164 1.49, Si28 2.36, Si24 2.36, Si11 2.42", "Ge159": "H166 1.52, H165 1.52, C160 1.95, Si11 2.40", "H164": "Si12 1.49"}, "loewdin_charges_e": {"Si11": 0.02, "Si12": 0.17, "Ge159": 0.45, "H164": -0.03, "mean of all atoms": 0.04}, "gap_eV": {"r²SCAN+rVV10": 1.84, "HSE06-D3(BJ)": 2.31}, "dipole_e_Å": -0.89}]}, "structures": {"about": "Positions in Å of the reacting groups and the atoms that hold them, with the vacuum along +z. The slab is periodic in its plane, so two bonded atoms may be printed a cell apart. The minima and saddles are r²SCAN+rVV10's.", "the path's start": "Si11 8.19 7.69 15.29; Si12 10.53 7.69 14.78; Si23 7.80 5.86 13.80; Si24 11.41 5.76 13.75; Si27 7.80 9.51 13.80; Si28 11.41 9.61 13.75; Ge159 10.78 7.69 17.81; C160 12.41 7.68 18.86; H161 12.11 7.68 19.91; H162 12.99 6.79 18.64; H163 12.99 8.58 18.65; H164 11.38 7.69 16.26; H165 9.96 6.42 17.85; H166 9.96 8.96 17.85", "the saddle": "Si11 8.27 7.69 15.22; Si12 10.63 7.69 14.81; Si23 7.80 5.84 13.80; Si24 11.42 5.75 13.73; Si27 7.80 9.53 13.80; Si28 11.42 9.62 13.73; Ge159 10.00 7.69 17.74; C160 11.73 7.67 18.63; H161 11.53 7.66 19.71; H162 12.29 6.78 18.36; H163 12.30 8.56 18.37; H164 11.22 7.69 16.25; H165 9.24 6.39 17.94; H166 9.27 9.00 17.94", "the path's end": "Si11 8.38 7.69 15.07; Si12 10.80 7.69 15.01; Si23 7.79 5.79 13.79; Si24 11.42 5.79 13.76; Si27 7.79 9.58 13.79; Si28 11.42 9.59 13.76; Ge159 7.52 7.65 17.31; C160 9.00 7.56 18.57; H161 8.61 7.55 19.59; H162 9.58 6.65 18.40; H163 9.65 8.42 18.45; H164 11.39 7.69 16.38; H165 6.60 6.44 17.44; H166 6.69 8.91 17.52"}, "run_times": ["relaxations with the learned potential PET-MAD and D3(BJ) (158 atoms): 107 s on 8 vCPUs (AMD EPYC).", "search for the step's paths with the learned potential PET-MAD and D3(BJ) (166 atoms): 2,587 s on 16 vCPUs (Intel Xeon).", "r²SCAN+rVV10 relaxation in our DFT code, with the learned potential PET-MAD choosing the steps, 3 runs (158 to 166 atoms): 74 to 163 s each on 16 vCPUs (AMD EPYC, AMD EPYC 9R45, Intel Xeon 6975P-C).", "r²SCAN+rVV10 single point in our DFT code, with a search for lower electronic states, 6 runs (158 to 166 atoms): 136 to 378 s each on 16 vCPUs (AMD EPYC, Intel Xeon).", "r²SCAN+rVV10 relaxation of a molecule in our DFT code, with the learned potential PET-MAD choosing the steps (8 atoms): 17 s on 8 vCPUs (AMD EPYC).", "r²SCAN+rVV10 single point of a molecule in our DFT code, with a search for lower electronic states (8 atoms): 17 s on 8 vCPUs (AMD EPYC).", "r²SCAN+rVV10 search for saddles and their ends in our DFT code, with the learned potential PET-MAD choosing the steps (166 atoms): 3,421 s on 16 vCPUs (AMD EPYC 9755).", "rev-vdW-DF2 single point of a molecule in our DFT code, with a search for lower electronic states (8 atoms): 20 s on 8 vCPUs (AMD EPYC).", "RPBE single point of a molecule in our DFT code, with a search for lower electronic states (8 atoms): 12 s on 8 vCPUs (AMD EPYC).", "HSE06-D3(BJ) single point of a molecule in our DFT code, with a search for lower electronic states (8 atoms): 24 s on 8 vCPUs (AMD EPYC).", "rev-vdW-DF2 single point in our DFT code, with a search for lower electronic states (158 atoms): 73 s on 16 vCPUs (AMD EPYC).", "RPBE single point in our DFT code, with a search for lower electronic states (158 atoms): 59 s on 16 vCPUs (AMD EPYC).", "HSE06-D3(BJ) single point in our DFT code, with a search for lower electronic states (158 atoms): 27 s on one H200.", "rev-vdW-DF2 single points on 3 structures in our DFT code, with a search for lower electronic states (166 atoms): 485 s on 16 vCPUs (Intel Xeon).", "RPBE single points on 3 structures in our DFT code, with a search for lower electronic states (166 atoms): 322 s on 16 vCPUs (Intel Xeon).", "HSE06-D3(BJ) single points on 3 structures in our DFT code, with a search for lower electronic states (166 atoms): 2,643 s on 16 vCPUs (AMD EPYC).", "r²SCAN+rVV10 force constants by finite differences in our DFT code, 4 runs (158 to 166 atoms): 429 to 1,971 s each on 16 vCPUs (AMD EPYC, Intel Xeon).", "r²SCAN+rVV10 force constants by finite differences in our DFT code (8 atoms): 147 s on 8 vCPUs (AMD EPYC).", "single points of a molecule or a capped cluster in HSE06-D3(BJ), ωB97M-V, r²SCAN+rVV10, in a triple-zeta basis, in our DFT code, 5 runs (8 to 29 atoms): 5 to 81 s each on 8 vCPUs (AMD EPYC, Intel Xeon).", "CCSD(T) of a molecule or a capped cluster in a triple-zeta basis, with MP2 in a quadruple-zeta one, in our DFT code, 4 runs (21 to 29 atoms): 105 to 972 s each on 32 vCPUs (AMD EPYC, AMD EPYC 9755, Intel Xeon).", "CCSD(T) of a molecule or a capped cluster in a triple-zeta basis, with MP2 in a quadruple-zeta one, in our DFT code (8 atoms): 14 s on 8 vCPUs (AMD EPYC)."]}